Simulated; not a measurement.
{"formula": "Fr2AgAmI6", "space_group": "Fm-3m", "property": "magnetic ground state among collinear orders", "method": {"name": "r²SCAN+rVV10", "program": "dft", "known_error": "On compounds of Ce, Yb and the actinides in our tests, it told rightly whether a magnet has a net moment or is an antiferromagnet in 29 of 41, and gave moments to 30 of 43 that have no magnetic order."}, "notes": ["The moments are spins alone, and a site's is that within a sphere whose radius is about 0.4 of its atom's shortest bond.", "The values with spin–orbit coupling rest on a further run, with no atom moved and the spins started along c. All the others leave it out.", "The polarisation is averaged over about 0.1 eV.", "Nearly all the compounds of Am and Fr from which the hull is built are copies of like elements' compounds, so a missing competing phase is likelier than usual.", "A partly filled 5f shell has several states in r²SCAN, and a calculation can end in one that is up to 0.1 eV per atom above the lowest, with another gap and another ranking of the magnetic orders. In our tests, r²SCAN's volumes for metals with moments on americium ran from 4 to 15% too large. In our tests against measurement, r²SCAN bound trivalent americium too weakly, by about 0.8 eV for each Am atom, and tetravalent by 0.4. So it can make americium divalent where it really isn't.", "The moments on americium are the spins alone, without the orbital moment. In trivalent americium, the usual kind, the orbital moment cancels the spin, so americium may really have no moment.", "Without a U, r²SCAN+rVV10 can turn an insulating oxide or halide with moments into a metal.", "r²SCAN+rVV10 can give a metal moments that are too large, or that the real one lacks, and can choose the wrong order."], "caution": "Some of these results are doubtful; see the notes after them.", "values": {"magnetic_order": "ferromagnetic", "kind_of_order_is_decided_in_this_method": false, "net_moment_μB_per_formula_unit": 6.0, "magnetisation_T": 0.16, "site_moments_μB": {"Ag": -0.06, "Am": 6.18, "I": -0.05}, "spin_polarisation_at_fermi_level_percent": 100, "whole_band_gap_of_the_insulating_spin_eV": 3.28, "with_spin_orbit": {"sizes_of_spin_moments_μB": {"Am": 5.93}, "net_spin_moment_μB_per_formula_unit": 5.89}, "without_it_on_the_same_k_points": {"sizes_of_spin_moments_μB": {"Am": 6.18}, "net_spin_moment_μB_per_formula_unit": 6.0}, "list_of_orders": [{"order": "spins opposed in half of the Am–Am pairs at 8.54 Å", "energy_meV_per_magnetic_atom": -8.8}, {"order": "parallel spins", "energy_meV_per_magnetic_atom": 0}, {"order": "spins opposed in 2/3 of the Am–Am pairs at 8.54 Å", "energy_meV_per_magnetic_atom": 5.7}]}, "structure": {"cell": {"a": 12.071}, "sites": [["Fr", "8c", 0.25, 0.25, 0.25], ["Ag", "4a", 0, 0, 0], ["Am", "4b", 0.5, 0.5, 0.5], ["I", "24e", 0.2457, 0, 0]], "relaxed_in": "r²SCAN+rVV10", "starting_structure": "a guess, made by putting other elements into another crystal's structure, with its cell estimated from like compounds, by learned potentials and a fit to DFT's volumes"}, "ground_state": {"method": "r²SCAN+rVV10", "program": "dft", "energy_above_hull_meV_per_atom": 6}, "notes_on_the_results": {"notes": ["By their coarse meshes of k-points, the list's energies can be several meV off.", "The magnetic order is undecided, since the lowest states are too close to rank with confidence. One of them has opposed spins and no net moment, and the values are for another.", "This is the lowest state found from seven collinear starts. The list's distances and energies, per Am, are from rougher runs with fewer k-points, on the structure relaxed from parallel spins. With the two compared states relaxed and with the full k-points, the best other state lies 4.0 meV per Am higher.", "It is a half-metal, with its gap in the minority spin. DFT can miss strong correlation in the 5f bands of americium, so the real states at the Fermi level may be quite different."]}}